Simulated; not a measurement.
{"formula": "Cu2ZnSiS4", "space_group": "Pmn2_1", "property": "core-level binding energy in X-ray photoemission", "of": {"line": "Zn 2p3/2"}, "method": {"name": "HSE06 without the valence electrons' spin–orbit coupling, with a core electron taken out of one atom in a supercell of 32 atoms, and the valence electrons relaxed (ΔSCF)", "program": "dft", "known_error": "In our tests without moments, this calculation in HSE06 put 15 measured lines of elements past Ti too low by 0.4 to 2.8 eV, so only differences between one element's crystals should be set against measurements."}, "notes": ["The hole leaves the supercell charged. The DFT code adds 0.37 eV for its periodic images, with the electrons' permittivity of 6.4 to 6.9 that it gives in r²SCAN.", "Counted from the valence band's top, an energy tells as much of that top as of the atom's charge, and a spectrum that is counted from the Fermi level would lie higher.", "The energies are the calculation's own, with no measured line to set their scale. In the supercell, the DFT code's search for a lower state of the electrons was off. Satellites, vibrations and surfaces are left out.", "The remaining notes are on the crystal's structure and ground state.", "r²SCAN puts Cu's and Ag's filled d levels too high, so such a compound's gap is typically 0.6 to 1.1 eV too narrow, and can close."], "values": {"binding_energy_from_the_valence_band_top_eV": 1018.92, "counted_from": "the valence band's top"}, "structure": {"cell": {"a": 7.311, "b": 6.411, "c": 6.116}, "sites": [["Cu", "4b", 0.248, 0.1718, 0], ["Zn", "2a", 0, 0.3482, 0.4907], ["Si", "2a", 0, 0.6703, 0.9897], ["S", "2a", 0, 0.3554, 0.8739], ["S", "2a", 0, 0.6803, 0.3405], ["S", "4b", 0.2371, 0.8341, 0.8712]], "relaxed_in": "r²SCAN", "starting_structure": "a measured one from the Crystallography Open Database"}, "ground_state": {"method": "r²SCAN", "program": "dft", "energy_above_hull_meV_per_atom": 0, "magnetic_order": "none"}, "notes_on_the_results": {"notes": ["The same calculation in plain r²SCAN gives 1024.85 eV. Part of that difference is the core's own, and alike in all of the element's crystals."]}, "run_times": {"this_property": ["HSE06 single point (16 atoms, 32 k-points): 66 s on 16 vCPUs (AMD EPYC).", "r²SCAN DFPT permittivity and Born charges with their ground state (16 atoms, 72 k-points, 8×8×8 k-mesh for the field's response in a reduced basis): 2.3 min on 16 vCPUs (AMD EPYC).", "pydefect, image-charge correction: 1 s on 4 vCPUs (AMD EPYC).", "HSE06 ΔSCF core-level binding energy from a ground state and a spin-polarised core-hole run (32 atoms, 16 k-points): 9.6 min on 16 vCPUs (AMD EPYC).", "r²SCAN single point (16 atoms, 32 k-points): 7 s on 4 vCPUs (AMD EPYC).", "r²SCAN ΔSCF core-level binding energy from a ground state and a spin-polarised core-hole run (32 atoms, 16 k-points): 29 s on 16 vCPUs (AMD EPYC).", "Together these used 3.6 vCPU-hours."]}}